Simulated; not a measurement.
{"formula": "CaY4Se5", "space_group": "R-3m", "property": "optical response and colour of a metal", "method": {"name": "r²SCAN", "program": "dft", "known_error": "In our tests on 21 metals, its reflectance near 633 nm missed the measured one by 4 percentage points in the median, but by 19 to 28 in copper, TiN and AuAl₂, and in an earlier test by 38 in VN."}, "notes": ["The spectrum is that of independent particles, without local fields or spin–orbit coupling. The free electrons' damping isn't calculated, but taken as 0.1 eV. The transitions between bands are smeared by 0.1 eV, and their lifetimes, which would smooth peaks and dips, are left out.", "A reflectance is a flat surface's at normal incidence, and the colour is that of its mirror reflection in daylight. They and ε are means over polarisations. The film is free-standing and has that mean ε, and the sunlight is AM1.5G. The sphere is far smaller than the wavelength, and a value for a range is a mean over photon energy. The dip is the lowest clear local minimum from 390 to 750 nm, and its place is only rough.", "The lowest plasmon is taken as the first energy at which ε₁ rises through zero with an ε₂ under 2, or under 5 if that zero is sharp. The strongest peak of energy loss can lie far higher."], "values": {"unscreened_plasma_energy_of_free_electrons_eV": 3.78, "least_unscreened_plasma_energy_over_polarisations_eV": 1.86, "polarisation_of_plasmon_and_onset": "across c", "lowest_plasmon_eV": 2.44, "interband_onset_eV": null, "width_of_clear_window_above_plasmon_eV": 0.0, "reflectance_percent": {"450 nm": 10, "550 nm": 43, "633 nm": 71, "650 nm": 74}, "permittivity_at_633_nm": {"ε1": -4.2, "ε2": 2.1}, "dip_in_reflectance": {"wavelength_nm": 420, "reflectance_percent": 6}, "interband_ε2": {"0.5 eV": 32, "0.75 eV": 16, "1 eV": 31, "1.25 eV": 10, "1.5 eV": 5.3, "2 eV": 1.9, "3 eV": 1.0, "5 eV": 6.6}, "plasmonic_quality_−ε1/ε2_at_633_nm": 2.1, "colour_CIELAB": {"L*": 73, "a*": 13, "b*": 56, "C*": 58}, "sunlight_absorbed_by_an_opaque_piece_percent": 38, "daylight_through_a_10_nm_film_percent": 80, "width_of_hyperbolic_range_eV": 0.13, "absorption_of_a_small_sphere_in_water_um2_per_um3": {"400 to 700 nm": 43, "700 to 1350 nm": 7.9}, "mean_interband_ε2_from_800_to_2500_nm": 18}, "structure": {"cell": {"a": 4.102, "c": 49.981}, "sites": [["Ca", "3a", 0, 0, 0], ["Y", "6c", 0, 0, 0.201], ["Y", "6c", 0, 0, 0.4028], ["Se", "3b", 0, 0, 0.5], ["Se", "6c", 0, 0, 0.1008], ["Se", "6c", 0, 0, 0.2988]], "relaxed_in": "r²SCAN", "starting_structure": "a guess, made by putting other elements into another crystal's structure, and relaxing or resizing it with learned potentials"}, "ground_state": {"method": "r²SCAN", "program": "dft", "energy_above_hull_meV_per_atom": 1, "magnetic_order": "none"}, "notes_on_the_results": {"notes": ["The free electrons' plasma energy is 3.78 eV (4.4 across c and 1.9 along c). The plasmon is given for light polarised across c, where the crystal conducts best. With the transitions between bands, the lowest plasmon lies at 2.44 eV, where that polarisation's ε₁ rises through zero and ε₂, with the free electrons' part, is 1.4. By axis, the lowest plasmons are: 2.44 eV across c and 2.71 eV (a zero at 0.18 eV is too damped) along c.", "Up to 8 eV, the mean ε₂ of the transitions between bands has a local peak of 42 at 0.9 eV. For light polarised across c, the ε₂ of the transitions between bands is already over 1 at 0.3 eV, the lowest energy that is looked at, so no onset is given. But it falls under 1 higher up. Counting only energies below 5 eV, it stays there longest from 2.92 eV, and that stretch ends at 3.49 eV. It is over 1 at the plasmon, so no clear window, in which it would stay under 1, opens there.", "At 633 nm, depending on the polarisation, it reflects 70% across c and 73% along c, a contrast of 3 points.", "Between 0.5 and 5 eV, a small sphere of it in water absorbs with its most prominent peak at 1.98 eV, where its cross-section for each volume is 101 μm² per μm³ and ε is −3.3 + 1.7i for the polarisation that absorbs most. The sphere's plasmon needs ε₁ near −3.5 and a small ε₂.", "From 0.67 eV to 0.80 eV the crystal is hyperbolic: ε₁ is negative for one polarisation and positive for another, and in both larger in size than ε₂. The loss matters least at 0.72 eV, where ε is −49 + 12i across c and 38 + 24i along c. Its lower end is set by the positive ε₁, and just beyond it ε is 21 + 22i along c. Its upper end is set by the positive ε₁, and just beyond it ε is 54 + 58i along c."]}, "run_times": {"this_property": ["r²SCAN single point with independent-particle optics (10 atoms, 242 k-points, 121-point k-mesh for the optics, 161 bands, k·p interpolation between the k-points): 84 s on 4 vCPUs (AMD EPYC)."]}}